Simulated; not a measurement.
{"step": "Ni(tmeda)Cl2* + B* → Ni(tmeda)Cl* + BCl*", "abbreviations": {"tmeda": "tetramethylethylenediamine, C6H16N2"}, "face": "Ni(111)", "about": "Part of a network of reactions for the thermal atomic layer deposition of Ni on itself. The slab was cut from the crystal at rev-vdW-DF2's lattice (a = 3.497 Å), and is 6.1 Å thick, with its lowest 50% of atoms held. It's a magnet in rev-vdW-DF2, with up to 0.7 μB on an atom, and the learned potentials that proposed its structures take no spin. In rev-vdW-DF2's tests of this slab with Cl, CO and an adatom, a finer k-mesh than the energies' moved an energy of adsorption by up to 0.01 eV (0.8%), a wider cell (where the site was the same) by 0.007 eV (0.4%), and more held layers by 0.01 eV (0.6%), where the percentages are of those energies' mean size. r²SCAN+rVV10 makes the clean slab a stronger magnet than rev-vdW-DF2 does (0.81 μB an atom against 0.65), and can stand apart on it: counted from CH₄ and H₂, it puts a C atom 0.48 eV higher, against at most 0.13 on the pure metals without spin.", "method": "Plane-wave PAW DFT in our DFT code. rev-vdW-DF2 made the structures and vibrations, from starts that learned potentials proposed, and r²SCAN+rVV10, optB88-vdW and RPBE are single points on those structures. optB88-vdW is close kin to rev-vdW-DF2, so their agreement shows little, and RPBE has no dispersion, so it binds large fragments too weakly. A star marks what is adsorbed. Each fragment is alone in its cell on a clean face, where a film that grows is crowded and rough. Energies are electronic, with no zero-point energy unless they say so. The slab is Ni100, with its lowest 50 atoms held, in a cell of 1.32 nm² by 25 Å, with a dipole correction. Its k-mesh is 2×2 shifted for structures and 2×2 shifted for energies, which are extrapolated from a Gaussian smearing of 0.2 eV. Each energy had a search for lower electronic states. rev-vdW-DF2's also tested for a magnet, and the other methods have spin only where it found one. Wavenumbers are with the slab held still, so by the reduced mass the stretch of a bond to one of its atoms is too low, by up to about half where that atom is much the lighter. Reactants and products are each at their lowest found, and apart, from runs that aren't among those timed here. For a metal complex that any cycle doses, a whole silane, H2, O2, O3 and N2O, that is only among the forms in which it lands from the gas. Atoms count as bonded within 1.22 times the sum of their covalent radii plus 0.1 Å, and hollows of different stacking aren't told apart.", "search": "The learned potential PET-MAD began 36 scans and 80 guesses with the bonds half made, and refined the lowest, which it also tried at 24 other places. Another learned potential climbed from 32 copies of the lowest tops. DFT tried 3 of the lowest paths, and a lower one may exist. Moves between sites and conformers are taken to be faster than the step. One calculator jumped between all these structures, which is the likely cause of any warning on its trajectory's energy.", "known_errors": ["Against 15 barriers of small molecules on Ru, Rh, Ir and NiAl, derived from measurements (three are those of functionals that match molecular beams, one of them RPBE), the mean absolute error was 0.41 eV (46% of the mean size) in rev-vdW-DF2, 0.50 (55%) in r²SCAN+rVV10, 0.35 (39%) in optB88-vdW and 0.16 (18%) in RPBE. On average rev-vdW-DF2 put the 7 from the gas 0.56 eV (77%) too low, the 5 splittings on the surface 0.29 eV (31%) too low and the 3 recombinations 0.28 eV (22%) too high. In rev-vdW-DF2, 29 differences between them of over 0.2 eV (0.87 on average) were 58% off, and 86% had the right sign. So rev-vdW-DF2 missed our pass mark (0.2 eV and 25%, with differences under 50% off and 85% right in sign). RPBE met it. Trends between faces are barely tested. No measured case had a halogen, a precursor or a large ligand, or was on Mo or a silicide.", "In all 26 whole reactions that were checked against tabulated enthalpies (of metal halides, carbonyls and RuO₄), all four methods put the way from the gaseous precursor to the film too far uphill, by a mean 1.6 to 1.9 eV a molecule (47% to 57% of the mean size). Their spread doesn't show this error, and how it's shared among the steps is unknown.", "A random 162 steps were searched again on PET-MAD alone, about three times as hard and from another seed. In rev-vdW-DF2 its top was over 0.1 eV lower (about 14% of a typical barrier) in 24, and that much higher in 11. Only 10 of the lower ones were converged saddles that lead to the products, and those were at most 0.5 eV lower.", "As a test of the program alone, VASP made r²SCAN+rVV10 single points on the same structures for 1099 steps of smaller fragments without spin. Its barriers differed from our DFT code's by a mean 0.004 eV (0.6% of their mean size), and by at most 0.03."], "outcome": "On the lowest proposed path DFT couldn't converge this step's saddle, so the barrier is only an estimate, which may be too high or too low. The top is no stationary point: DFT relaxed it with its reacting coordinates held where PET-MAD's path was highest, and with springs on any other bond within the adsorbate that was about to part. Its distances from the slab were held too, as a first relaxation slid away from that point or was otherwise unsound. ", "reaction_energy_eV": {"rev-vdW-DF2": -1.59, "r²SCAN+rVV10": -1.27, "optB88-vdW": -1.58, "RPBE": -1.79, "range": "0.52 eV, 33% of their mean size (0.32 eV without RPBE)", "signs": "agree"}, "in_rev-vdW-DF2": {"apart": {"Ni(tmeda)Cl2*": "Ni to 1 Ni; Cl to 1 Ni; Cl to 2 Ni", "B*": "B to 3 Ni", "Ni(tmeda)Cl*": "Ni to 3 Ni; Cl to 1 Ni", "BCl*": "B to 3 Ni"}, "at_the_top": {"bonds_to_the_slab_Å": {"Ni1–Ni(s)": [2.71, 2.75], "Cl26–Ni(s)": [2.25, 2.3, 2.64], "Cl27–Ni(s)": [2.22, 2.34], "B28–Ni(s)": [1.82, 1.82, 1.89]}, "own_bonds_Å": {"Ni1–N6": 2.08, "C2–N6": 1.48, "N6–C7": 1.48, "N6–C11": 1.48, "C11–C14": 1.51, "Ni1–N17": 2.16, "C14–N17": 1.49, "N17–C18": 1.48, "N17–C22": 1.48, "Ni1–Cl26": 2.27, "Ni1–Cl27": 2.43}, "bader_charge_e": -0.2, "bader_charges_e": {"Ni1": 0.61, "C2": 0.3, "N6": -0.94, "C7": 0.27, "C11": 0.3, "C14": 0.3, "N17": -0.93, "C18": 0.28, "C22": 0.3, "Cl26": -0.51, "Cl27": -0.52, "B28": 0.05}, "work_function_eV": {"clean": 5.34, "with_it": 3.45}, "d_band_centre_of_the_bonded_atoms_when_clean_eV": -1.46, "moment_of_the_cell_μB": {"clean": 64.57, "with_it": 63.2}, "largest_move_of_a_slab_atom_Å": 0.13, "structure_Å": "Ni1 0.00 0.00 2.50; C2 1.06 1.30 4.81; H3 0.73 0.34 5.21; H4 1.02 2.07 5.61; H5 2.10 1.19 4.47; N6 0.23 1.72 3.66; C7 0.85 2.93 3.07; H8 1.85 2.70 2.68; H9 0.22 3.29 2.24; H10 0.93 3.72 3.83; C11 -1.15 2.05 4.07; H12 -1.15 2.87 4.81; H13 -1.68 2.42 3.17; C14 -1.84 0.83 4.64; H15 -2.88 1.06 4.91; H16 -1.33 0.50 5.56; N17 -1.80 -0.30 3.66; C18 -3.02 -0.26 2.83; H19 -2.99 -1.09 2.10; H20 -3.92 -0.38 3.46; H21 -3.08 0.70 2.29; C22 -1.81 -1.58 4.41; H23 -1.93 -2.41 3.71; H24 -2.65 -1.59 5.13; H25 -0.86 -1.70 4.96; Cl26 2.18 0.08 1.90; Cl27 -0.07 -2.37 1.95; B28 -1.97 4.01 1.08; Ni(s) -0.65 -1.06 0.10; Ni(s) 0.59 1.13 0.07; Ni(s) 3.13 1.10 0.06; Ni(s) 1.91 -1.08 -0.01; Ni(s) 0.64 -3.24 0.05; Ni(s) -3.18 3.16 0.02; Ni(s) -0.59 3.24 0.04; Ni(s) -1.82 5.47 0.01"}}, "notes": ["Ni(tmeda)Cl2* is taken as it lands from the gas, with no full bond from its Ni to the slab. A form with one may be much lower, and may be the one in which it lands on another face.", "Whatever has over nine atoms other than H is in a wider cell than the rest. Each energy is taken against its own cell's clean slab."], "run_times": ["a search for a fragment's poses with the learned potential PET-MAD (127 atoms): 1,421 s on 16 vCPUs (Intel Xeon).", "a search for a step's saddles with the learned potential PET-MAD (128 atoms): 8,334 s on 16 vCPUs (AMD EPYC).", "rev-vdW-DF2 search for a saddle and its ends in our DFT code, with the learned potential PET-MAD choosing the steps, 2 runs (128 atoms): 10,021 to 17,139 s each on 16 vCPUs (AMD EPYC, Intel Xeon).", "rev-vdW-DF2 relaxation of a slab in our DFT code (100 atoms): 535 s on 16 vCPUs (Intel Xeon).", "rev-vdW-DF2 single point on a slab in our DFT code, with a search for lower electronic states, 3 runs (100 to 128 atoms): 339 to 1,063 s each on 16 vCPUs (AMD EPYC, Intel Xeon).", "r²SCAN+rVV10 single point on a slab in our DFT code, with a search for lower electronic states, 2 runs (100 to 128 atoms): 732 to 889 s each on 16 vCPUs (AMD EPYC, Intel Xeon).", "optB88-vdW single point on a slab in our DFT code, with a search for lower electronic states, 2 runs (100 to 128 atoms): 413 to 526 s each on 16 vCPUs (AMD EPYC, Intel Xeon).", "RPBE single point on a slab in our DFT code, with a search for lower electronic states, 2 runs (100 to 128 atoms): 260 to 389 s each on 16 vCPUs (Intel Xeon).", "searches for saddles and their ends with a learned potential, and not DFT (128 atoms): 27 s on one shared H100.", "rev-vdW-DF2 relaxation of a held top in our DFT code, with the learned potential PET-MAD choosing the steps (128 atoms): 1,185 s on 16 vCPUs (Intel Xeon).", "rev-vdW-DF2 force constants of an adsorbate by finite differences in our DFT code, 5 runs (128 atoms): 2,279 to 3,923 s each on 16 vCPUs (AMD EPYC, Intel Xeon)."]}